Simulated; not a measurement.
{"reaction": "SbH2(OMe) → SbH3 + HCHO", "what": "β-Hydride elimination from OMe in dihydrido(methoxo)antimony, in the gas", "ligands": {"OMe": "methoxo"}, "about": "Each species is calculated as one uncharged molecule in vacuum, in its lowest form found, whatever its form in a real solid, liquid or vapour. Molecules are chosen to fill series, and some have never been made.", "series": ["β-Hydride elimination from OMe in MH2(OMe), in the gas", "β-Hydride elimination from X in SbH2X, in the gas"], "method": {"program": "The DFT code, in Gaussian basis sets, with all electrons and scalar relativity (X2C).", "structures": "Shapes, conformers and spins were searched with the learned potential OrbMol-v2. The lowest few of each spin were then relaxed in PBE0-D3(BJ), which also gave the harmonic vibrations. That used x2c-TZVPPall on C and H, and the energies' basis on other atoms.", "energies": "Single points on those structures, each with a search for lower electronic states, in x2c-TZVPPall (quadruple zeta from K on) with added diffuse functions, and with no counterpoise correction. Open shells are unrestricted, and so is a singlet where that lowers it. Each species has the spin that is lowest in ωB97M-V, which is the main method. ωB97M(2) is a double hybrid.", "CCSD(T)": "On restricted Hartree–Fock orbitals, in x2c-TZVPPall, plus MP2's change on going to x2c-QZVPPall with added diffuse functions. Hf to Hg instead have cc-pwCVTZ-PP and cc-pwCVQZ-PP, with core potentials. The valence is correlated, with any shells just under it, and the rest is frozen. It isn't extrapolated to a complete basis.", "thermal_terms": "An ideal gas at 1 bar, of rigid rotors with PBE0-D3(BJ)'s unscaled harmonic vibrations. The entropy of modes under about 100 cm⁻¹ is damped by Grimme's formula. Only one conformer counts, so entropies and free energies of floppy molecules are rough. All the methods share these terms, and the spin–orbit shift.", "charges_and_bond_orders": "Intrinsic charges and spin populations come from the DFT code's own form of intrinsic atomic orbitals, and bond orders are Wiberg–Mayer indices in similar orbitals.", "spin_orbit_coupling": "Its shift is that of self-consistent two-component PBE0, in a triple-zeta basis with spin–orbit core potentials on heavy atoms. A light degenerate radical has its first-order lowering instead, and a free F, Cl or Br atom has its hydride's shift plus that lowering (an atom's from the DFT code's built-in PBE atom)."}, "check_against_measurements": "This kind of step is unchecked, as the check had no such case. On 16 measured enthalpies of reductive elimination (of H2, CH4, SiH4 or a halogen, mostly from groups 13 and 14), ωB97M-V is off by a mean of 11 kJ/mol (3.7%), and passes the marks that were set beforehand.", "check_of_the_search": "Of 139 random reactions that were searched again, with 2.5 times the effort and other random starts, 0 of 263 species and 2 of 32 saddles came out over 4 kJ/mol lower. The largest fall in a barrier was 41 kJ/mol (13%). The reaction enthalpies moved by a mean of 0.1 kJ/mol (0.04%). That leaves out 1 whose repeat hadn't ended.", "products_less_reactants": {"enthalpy_at_298_K_kJ_per_mol": {"ωB97M-V": 86.7, "PBE0-D3(BJ)": 93.1, "r²SCAN-D4": 93.3, "ωB97M(2)": 87.0, "CCSD(T)": 83.1}, "agreement": "The 5 values agree on its sign. They span 10 kJ/mol, or 12% of ωB97M-V's.", "its_parts_kJ_per_mol": {"ωB97M-V electronic energy": 106.7, "spin–orbit shift": -0.2, "PBE0-D3(BJ) zero-point energy": -24.3, "heating to 298 K": 4.5}, "PBE0-D3(BJ)_entropy_at_298_K_J_per_mol_K": 143, "ωB97M-V_Gibbs_energy_at_1_bar_kJ_per_mol": {"298 K": 44, "500 K": 15, "700 K": -13}, "D3(BJ)_dispersion's_part_of_PBE0's_value_kJ_per_mol": 6.2}, "barrier": {"path": "One step, in the reactant's spin, in which a hydrogen moves from the ligand's β carbon to the centre, through a four-membered ring. No other mechanism was searched, and one may be faster.", "search": "It's the lowest found in 16 tries with the learned potential OrbMol-v2, refined in PBE0-D3(BJ). It was followed downhill to both sides in PBE0-D3(BJ) too.", "check_against_measurements": "This reaction counts as unchecked, as the check had too few cases like it. A check on 9 measured activation energies (of β-hydride elimination from alkyls of B, Al and Ga, and of the decay of SiH4, Si2H6 and GeH4) missed its marks, as only 5 gave a saddle in PBE0. With ωB97M-V added for such saddles, 9 of the same cases give one, and ωB97M-V is off by a mean of 10 kJ/mol (6.3%), and most on Si2H6, whose saddle lies under its products. Its changes between like molecules are 83% off, and too few are clear for a verdict.", "from_the_separate_reactants_to_the_saddle_without_tunnelling": {"enthalpy_at_298_K_kJ_per_mol": {"ωB97M-V": 239.7, "PBE0-D3(BJ)": 228.3, "r²SCAN-D4": 225.6, "ωB97M(2)": 244.7, "CCSD(T)": 243.3}, "agreement": "The 5 values agree on its sign. They span 19 kJ/mol, or 8% of ωB97M-V's.", "its_parts_kJ_per_mol": {"ωB97M-V electronic energy": 256.5, "spin–orbit shift": -0.3, "PBE0-D3(BJ) zero-point energy": -15.3, "heating to 298 K": -1.2}, "PBE0-D3(BJ)_entropy_at_298_K_J_per_mol_K": -3, "ωB97M-V_Gibbs_energy_at_1_bar_kJ_per_mol": {"298 K": 241, "500 K": 241, "700 K": 242}, "D3(BJ)_dispersion's_part_of_PBE0's_value_kJ_per_mol": -0.4}, "saddle_in_PBE0-D3(BJ)": {"imaginary_wavenumber_cm⁻¹": 881, "breaking": [{"bond": "C–H", "length_Å": 1.35, "order": 0.49}, {"bond": "Sb–O", "length_Å": 2.331, "order": 0.18}], "forming": [{"bond": "Sb–H", "length_Å": 1.895, "order": 0.34}], "moving_hydrogen's_intrinsic_charge_e": -0.03, "centre's_intrinsic_charge_e": 0.79, "atoms_Å": "Sb 0.000 0.000 0.000; H 1.663 -0.359 0.144; H -0.267 -1.328 1.146; C 0.172 -0.972 -2.315; O 0.635 0.239 -2.230; H -0.619 -1.271 -1.262; H -0.625 -1.195 -3.048; H 0.866 -1.824 -2.211"}}, "rates": {"method": "Transition-state theory for this one path, with no tunnelling or recrossing. It's capped where the step or its reverse would outrun the collisions of hard spheres 5 Å across. It's the forward rate alone, in the high-pressure limit, so a small molecule at a reactor's pressure can be far slower, and a surface far faster. The rates aren't checked against measurements, and an error of 10 kJ/mol changes one 8-fold at 300 °C. The methods share their entropies, whose error can be tenfold too, and isn't in the spread.", "200 °C": {"log10_of_the_rate_per_s": {"ωB97M-V": -13.6, "PBE0-D3(BJ)": -12.4, "r²SCAN-D4": -12.1, "ωB97M(2)": -14.2, "CCSD(T)": -14.0}, "spread_across_methods_in_powers_of_ten": 2.1, "in_ωB97M-V": {"set_by": "the saddle", "ΔH_kJ_per_mol": 239, "log10_of_the_prefactor_of_exp(−ΔH/RT)_per_s": 12.8}}, "300 °C": {"log10_of_the_rate_per_s": {"ωB97M-V": -8.9, "PBE0-D3(BJ)": -7.9, "r²SCAN-D4": -7.7, "ωB97M(2)": -9.4, "CCSD(T)": -9.3}, "spread_across_methods_in_powers_of_ten": 1.7, "in_ωB97M-V": {"set_by": "the saddle", "ΔH_kJ_per_mol": 239, "log10_of_the_prefactor_of_exp(−ΔH/RT)_per_s": 12.8}}, "400 °C": {"log10_of_the_rate_per_s": {"ωB97M-V": -5.6, "PBE0-D3(BJ)": -4.8, "r²SCAN-D4": -4.5, "ωB97M(2)": -6.0, "CCSD(T)": -5.9}, "spread_across_methods_in_powers_of_ten": 1.5, "in_ωB97M-V": {"set_by": "the saddle", "ΔH_kJ_per_mol": 239, "log10_of_the_prefactor_of_exp(−ΔH/RT)_per_s": 12.9}}}, "species": [{"species": "SbH2(OMe)", "name": "dihydrido(methoxo)antimony", "formula": "CH5OSb", "spin": "singlet", "starts_relaxed": {"by the learned potential": 24, "by DFT, until clearly higher": 3}, "in_PBE0-D3(BJ)": {"bonds_to_the_centre": [{"ligand": "H", "count": 2, "distances_Å": {"Sb–H": 1.724}, "bond_order": 0.94, "relaxed_force_constant_N_per_m": 213, "ligand's_intrinsic_charge_e": -0.13}, {"ligand": "OMe", "count": 1, "distances_Å": {"Sb–O": 1.961}, "bond_order": 0.77, "relaxed_force_constant_N_per_m": 315, "ligand's_intrinsic_charge_e": -0.47}], "angles_degrees": {"H–Sb–H": [89], "H–Sb–O": [95]}, "centre's_charge_e": {"intrinsic": 0.72, "Bader": 1.32}, "dipole_moment_D": 1.08, "highest_filled_level_eV": -7.66, "orbital_gap_eV": 6.51, "zero_point_energy_kJ_per_mol": 144.6, "entropy_at_298_K_J_per_mol_K": 309, "strongest_harmonic_infrared_bands_[cm⁻¹,km/mol]": [[555, 75], [694, 43], [1107, 167], [1907, 385], [2991, 61]], "atoms_Å": "Sb 0.000 0.000 0.000; H 1.203 -1.235 0.006; H -1.127 -1.117 0.675; C -0.748 -1.596 -2.319; O -0.548 -0.282 -1.861; H -1.539 -2.109 -1.758; H -1.046 -1.546 -3.370; H 0.166 -2.198 -2.245"}}, {"species": "SbH3", "name": "antimony trihydride", "formula": "H3Sb", "spin": "singlet", "starts_relaxed": {"by the learned potential": 16, "by DFT, until clearly higher": 3}, "in_PBE0-D3(BJ)": {"bonds_to_the_centre": [{"ligand": "H", "count": 3, "distances_Å": {"Sb–H": 1.708}, "bond_order": 0.99, "relaxed_force_constant_N_per_m": 228, "ligand's_intrinsic_charge_e": -0.09}], "angles_degrees": {"H–Sb–H": [92]}, "centre's_charge_e": {"intrinsic": 0.26, "Bader": 0.97}, "dipole_moment_D": 0.26, "highest_filled_level_eV": -7.52, "orbital_gap_eV": 7.17, "zero_point_energy_kJ_per_mol": 50.2, "entropy_at_298_K_J_per_mol_K": 233, "strongest_harmonic_infrared_bands_[cm⁻¹,km/mol]": [[799, 57], [842, 38], [1971, 459]], "atoms_Å": "Sb 0.000 0.000 0.000; H 1.153 -0.791 -0.980; H -1.027 0.261 -1.340; H -0.774 -1.479 0.363"}}, {"species": "HCHO", "name": "formaldehyde", "formula": "CH2O", "smiles": "C=O", "spin": "singlet"}], "run_times": ["search over shapes, conformers and spins, with the learned potential OrbMol-v2, 3 runs (4 to 8 atoms): 12 to 34 s each on 4 vCPUs (AMD EPYC, Intel Xeon).", "PBE0-D3(BJ) relaxations and vibrations, in the DFT code, 3 runs (4 to 8 atoms): 8 to 157 s each on 4 vCPUs (AMD EPYC).", "single points in four functionals, with PBE0's charges and bond orders, in the DFT code, 4 runs (4 to 8 atoms): 11 to 61 s each on 4 vCPUs (AMD EPYC).", "PBE0 single points without and with spin–orbit coupling, in the DFT code, 4 runs (4 to 8 atoms): 3 to 9 s each on 4 vCPUs (AMD EPYC).", "CCSD(T) in a triple-zeta basis, and MP2 in a quadruple-zeta one, in the DFT code, 2 runs (8 atoms): 25 to 26 s each on 8 vCPUs (AMD EPYC).", "CCSD(T) in a triple-zeta basis, and MP2 in a quadruple-zeta one, in the DFT code, 2 runs (4 atoms): 4 to 7 s each on 4 vCPUs (AMD EPYC).", "search for the saddle point, with the learned potential OrbMol-v2 (8 atoms): 88 s on 4 vCPUs (Intel Xeon).", "PBE0-D3(BJ) saddle search and vibrations, in the DFT code (8 atoms): 177 s on 4 vCPUs (AMD EPYC)."]}